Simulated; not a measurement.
{"formula": "CrMnRh6", "space_group": "P-6m2", "property": "Bader charges", "method": {"name": "r²SCAN, with Bader's analysis of the density", "program": "our DFT code", "known_error": "In our tests on over 100 crystals, our DFT code's and VASP's mean charges of an element differed by 0.01 e in the median, and by about 0.3 e at most, in perchlorates, where our DFT code's match a calculation with all the electrons."}, "notes": ["A Bader charge is not an oxidation state: in a salt it's usually smaller, and in an alloy it also counts how the atoms share the space.", "Our own script averages the atoms' charges, and gives any maximum of the density on a bond between two like atoms of a non-metal or metalloid to those atoms.", "Electrons between the atoms, as in an electride, count as an atom's unless the density has a maximum there.", "The remaining notes are on the crystal's structure and ground state.", "r²SCAN puts the magnetic metals Cr, Fe and Co too low in energy beside many of their compounds, so one that has been made can seem unstable, most of all where that element is among its competing phases.", "r²SCAN can give a metal moments that are too large, or that the real one lacks, and can choose the wrong order."], "values": {"mean_charges_e": {"Cr": 1.01, "Mn": 0.9, "Rh": -0.32}, "mean_basin_volumes_Å3": {"Cr": 9.6, "Mn": 9.7, "Rh": 14.9}}, "structure": {"cell": {"a": 5.404, "c": 4.306}, "sites": [["Cr", "1a", 0, 0, 0], ["Mn", "1d", "1/3", "2/3", 0.5], ["Rh", "3j", 0.5, 0.5, 0], ["Rh", "3k", 0.8353, 0.1647, 0.5]], "relaxed_in": "r²SCAN", "starting_structure": "a calculated one from the Open Quantum Materials Database"}, "ground_state": {"method": "r²SCAN", "program": "our DFT code", "energy_above_hull_meV_per_atom": 22, "magnetic_order": "antiferromagnetic"}, "run_times": {"this_property": ["Our DFT code, r²SCAN single point with Bader charges (32 atoms, 300 k-points, spin-polarised): 14 min on 16 vCPUs (Intel Xeon)."]}}